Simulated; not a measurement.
{"formula": "Cu2ZnO3", "space_group": "Pmmn", "property": "infrared spectrum", "method": {"name": "r²SCAN, from the harmonic vibrations at Γ and the Born charges, with those charges from Berry phases, and with the electronic permittivity in HSE06", "program": "dft", "known_error": "In our tests of r²SCAN on 200 measured infrared and Raman lines of 41 crystals, half of the frequencies were within 1.6% and nine in ten within 7%, soft ones worst, but no intensity was compared with a measurement; none of those tests was on a magnet."}, "notes": ["In our tests HSE06's electronic permittivity was 5% below the measured one in MnO, and 7 to 25% below PBEsol+U's in four oxides.", "By symmetry, the optical modes are 6Ag + 2B1g + 4B2g + 6B3g, seen in Raman spectra alone; 5B1u + 5B2u + 3B3u, seen in infrared spectra alone; and 2Au, seen in neither.", "Only a few kinds of bond are examined in naming a mode's motion, so it may also stretch others.", "The magnetic order has less symmetry than the atoms, and the modes are averaged over its domains, so any splitting that it causes is left out.", "The lines are at their harmonic, transverse frequencies. Stability away from Γ wasn't calculated. Intensities are areas, averaged over directions and for a mole of the formula as it's written. A relative one has the largest as 100, and is null where symmetry forbids the line. Brackets give the direction of the field that is absorbed. Only the main shares of the kinetic energy are given.", "The remaining notes are on the crystal's structure and ground state.", "r²SCAN can choose the wrong magnetic order, or give one to a crystal that really has none."], "caution": "The crystal's structure or ground state is in some doubt; see the notes after the results.", "structure": {"origin_choice": 2, "cell": {"a": 3.912, "b": 9.52, "c": 3.298}, "sites": [["Cu", "4e", 0.25, 0.5858, 0.1786], ["Zn", "2a", 0.25, 0.25, 0.3239], ["O", "2b", 0.25, 0.75, 0.5166], ["O", "4e", 0.25, 0.0916, 0.8876]], "relaxed_in": "r²SCAN", "starting_structure": "a calculated one from the Open Quantum Materials Database"}, "values": {"infrared_active_lines": 13, "strongest_line_cm-1": 478, "its_intensity_km_per_mol": 1073, "total_intensity_km_per_mol": 2996, "highest_polar_longitudinal_frequency_cm-1": 648, "lines": [{"frequency_cm-1": 75, "symmetry": "Ag", "relative_intensity": null, "raman_active": true, "kinetic_energy": "Zn 57%, Cu 33%"}, {"frequency_cm-1": 79, "symmetry": "B2u (∥ b)", "relative_intensity": 3, "raman_active": false, "kinetic_energy": "Cu 76%, O 20%"}, {"frequency_cm-1": 115, "symmetry": "B2g", "relative_intensity": null, "raman_active": true, "kinetic_energy": "Zn 65%, Cu 21%"}, {"frequency_cm-1": 118, "symmetry": "B3g", "relative_intensity": null, "raman_active": true, "kinetic_energy": "Cu 99%"}, {"frequency_cm-1": 124, "symmetry": "Au", "relative_intensity": null, "raman_active": false, "kinetic_energy": "Cu 82%, O 18%"}, {"frequency_cm-1": 139, "symmetry": "B1u (∥ c)", "relative_intensity": 6, "raman_active": false, "kinetic_energy": "Zn 68%, Cu 25%"}, {"frequency_cm-1": 142, "symmetry": "B3g", "relative_intensity": null, "raman_active": true, "kinetic_energy": "Zn 79%, O 20%"}, {"frequency_cm-1": 149, "symmetry": "Ag", "relative_intensity": null, "raman_active": true, "kinetic_energy": "Cu 65%, Zn 34%"}, {"frequency_cm-1": 175, "symmetry": "B1u (∥ c)", "relative_intensity": 3, "raman_active": false, "kinetic_energy": "Cu 83%, O 16%"}, {"frequency_cm-1": 176, "symmetry": "B2u (∥ b)", "relative_intensity": 5, "raman_active": false, "kinetic_energy": "Zn 59%, Cu 34%"}, {"frequency_cm-1": 187, "symmetry": "B3u (∥ a)", "relative_intensity": 2, "raman_active": false, "kinetic_energy": "Zn 65%, Cu 27%"}, {"frequency_cm-1": 210, "symmetry": "B3g", "relative_intensity": null, "raman_active": true, "kinetic_energy": "Cu 77%, O 20%"}, {"frequency_cm-1": 214, "symmetry": "B1g", "relative_intensity": null, "raman_active": true, "kinetic_energy": "Cu 90%"}, {"frequency_cm-1": 227, "symmetry": "B2g", "relative_intensity": null, "raman_active": true, "kinetic_energy": "Cu 65%, Zn 27%"}, {"frequency_cm-1": 248, "symmetry": "Ag", "relative_intensity": null, "raman_active": true, "kinetic_energy": "Cu 70%, O 26%"}, {"frequency_cm-1": 276, "symmetry": "Ag", "relative_intensity": null, "raman_active": true, "kinetic_energy": "O 90%", "motion": "stretches Zn–O"}, {"frequency_cm-1": 290, "symmetry": "B2u (∥ b)", "relative_intensity": 14, "raman_active": false, "kinetic_energy": "O 86%", "motion": "stretches Zn–O"}, {"frequency_cm-1": 291, "symmetry": "B3g", "relative_intensity": null, "raman_active": true, "kinetic_energy": "O 81%, Zn 15%", "motion": "stretches Zn–O"}, {"frequency_cm-1": 314, "symmetry": "B1u (∥ c)", "relative_intensity": 37, "raman_active": false, "kinetic_energy": "O 86%", "motion": "stretches Zn–O"}, {"frequency_cm-1": 398, "symmetry": "B1u (∥ c)", "relative_intensity": 14, "raman_active": false, "kinetic_energy": "O 93%", "motion": "stretches Cu–O"}, {"frequency_cm-1": 423, "symmetry": "Ag", "relative_intensity": null, "raman_active": true, "kinetic_energy": "O 82%, Cu 18%", "motion": "stretches Cu–O"}, {"frequency_cm-1": 443, "symmetry": "B2u (∥ b)", "relative_intensity": 45, "raman_active": false, "kinetic_energy": "O 80%, Cu 20%", "motion": "stretches Cu–O"}, {"frequency_cm-1": 448, "symmetry": "B3g", "relative_intensity": null, "raman_active": true, "kinetic_energy": "O 96%", "motion": "stretches Cu–O and Zn–O"}, {"frequency_cm-1": 477, "symmetry": "B2g", "relative_intensity": null, "raman_active": true, "kinetic_energy": "O 86%", "motion": "stretches Zn–O"}, {"frequency_cm-1": 478, "symmetry": "B3u (∥ a)", "relative_intensity": 100, "raman_active": false, "kinetic_energy": "O 82%", "motion": "stretches Zn–O and Cu–O"}, {"frequency_cm-1": 504, "symmetry": "Ag", "relative_intensity": null, "raman_active": true, "kinetic_energy": "O 91%", "motion": "stretches Cu–O and Zn–O"}, {"frequency_cm-1": 508, "symmetry": "Au", "relative_intensity": null, "raman_active": false, "kinetic_energy": "O 82%, Cu 18%", "motion": "stretches Cu–O"}, {"frequency_cm-1": 509, "symmetry": "B2u (∥ b)", "relative_intensity": 28, "raman_active": false, "kinetic_energy": "O 87%", "motion": "stretches Cu–O"}, {"frequency_cm-1": 529, "symmetry": "B3u (∥ a)", "relative_intensity": 21, "raman_active": false, "kinetic_energy": "O 90%", "motion": "stretches Cu–O"}, {"frequency_cm-1": 547, "symmetry": "B3g", "relative_intensity": null, "raman_active": true, "kinetic_energy": "O 82%, Cu 17%", "motion": "stretches Cu–O"}, {"frequency_cm-1": 548, "symmetry": "B1u (∥ c)", "relative_intensity": 3, "raman_active": false, "kinetic_energy": "O 78%, Cu 22%", "motion": "stretches Cu–O"}, {"frequency_cm-1": 553, "symmetry": "B1g", "relative_intensity": null, "raman_active": true, "kinetic_energy": "O 90%", "motion": "stretches Cu–O"}, {"frequency_cm-1": 570, "symmetry": "B2g", "relative_intensity": null, "raman_active": true, "kinetic_energy": "O 92%", "motion": "stretches Cu–O"}]}, "ground_state": {"method": "r²SCAN", "program": "dft", "energy_above_hull_meV_per_atom": 65, "magnetic_order": "antiferromagnetic"}, "notes_on_the_results": {"notes": ["The Born charges, as means over directions and each element's atoms, are 1.87 for Cu, 2.42 for Zn and −2.05 for O. A line's dipole needn't follow from the mean Born charges, since their principal values run from 1.12 to 2.40 for Cu and from −2.63 to −1.63 for O.", "The remaining notes are on the crystal's structure and ground state.", "Without a U, the gap in r²SCAN of a compound with moments on an open d shell can be several times too narrow."]}, "run_times": {"this_property": ["r²SCAN finite-difference Γ-point phonons with their ground state (24 atoms, 96 k-points, spin-polarised): 6.2 min on 16 vCPUs (AMD EPYC).", "r²SCAN single point with Berry-phase polarisation, 19 runs (24 atoms, 220 k-points, spin-polarised): 17 s to 2.2 min each on 16 vCPUs (AMD EPYC), summing to 27 min.", "HSE06 single point (24 atoms, 40 k-points, spin-polarised): 46 s on 16 vCPUs (AMD EPYC).", "HSE06 DFPT permittivity and Born charges with their ground state (24 atoms, 40 k-points, further k-points of its own for the field's response, spin-polarised): 7.8 min on 32 vCPUs (AMD EPYC).", "Together these used 13 vCPU-hours."]}}